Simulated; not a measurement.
{"formula": "Rb4LuSbCl12", "space_group": "P4/mmm", "property": "refractive index and optical absorption", "method": {"name": "r²SCAN+rVV10 by independent particles, moved to HSE06's gap, without excitons, local fields, phonons or spin–orbit coupling", "program": "dft", "known_error": "In our tests on 54 crystals with direct gaps over 1.2 eV, it missed the refractive index measured below the gap by 3% on average, while Abbe numbers were about a quarter too high, and absorption near the edge was often only half the measured."}, "notes": ["If p, d or f levels of Sb form a band edge, spin–orbit coupling mixes them, which can brighten a weak or forbidden transition, though not one that parity forbids, and can shrink the spread between polarisations.", "The onsets share the error of HSE06's gap. In our tests on 31 oxides and halides of Zn, Cd, Ga, In, Ge, Sn or Sb, HSE06's gap was nearly always narrower than the measured one, by 0.55 eV on average.", "The remaining notes are on the crystal's structure and ground state.", "The gap of a halide in r²SCAN+rVV10 is typically 25 to 35% too narrow, by our tests."], "values": {"refractive_index_at_long_wavelengths": 1.77, "electronic_permittivity": 3.13, "refractive_index_at_589_nm": 1.84, "refractive_index_at_589_nm_by_polarisation": {"across c": 1.83, "along c": 1.87}, "birefringence_at_long_wavelengths": 0.018, "birefringence_at_589_nm": 0.036, "abbe_number": null, "onset_of_direct_absorption_at_1_per_μm_eV": 2.43, "onset_above_band_gap_eV": 0.13, "onset_of_direct_absorption_at_10_per_μm_eV": 2.85, "direct_absorption_at_589_nm_per_μm": 0, "efficiency_of_an_ideal_solar_cell_0.5_μm_thick_by_direct_absorption_percent": 11.8}, "structure": {"cell": {"a": 7.188, "c": 9.896}, "sites": [["Rb", "4i", 0, 0.5, 0.2262], ["Lu", "1a", 0, 0, 0], ["Sb", "1d", 0.5, 0.5, 0.5], ["Cl", "2g", 0, 0, 0.2605], ["Cl", "2h", 0.5, 0.5, 0.2591], ["Cl", "4j", 0.252, 0.252, 0], ["Cl", "4k", 0.2642, 0.2642, 0.5]], "relaxed_in": "r²SCAN+rVV10", "starting_structure": "a guess, made by putting other elements into another crystal's structure, and relaxing or resizing it with learned potentials"}, "ground_state": {"method": "r²SCAN+rVV10", "program": "dft", "energy_above_hull_meV_per_atom": 0, "magnetic_order": "none"}, "notes_on_the_results": {"notes": ["Every transition is moved up by 0.82 eV, which makes the least direct gap 2.30 eV, as in HSE06. That is also its band gap. The calculated cell is nearly 4 copies of a smaller one, whose bands it folds together, so the least direct gap here may be an indirect gap of that smaller cell.", "The transition across r²SCAN+rVV10's least direct gap, at Γ in this cell's folded zone, is forbidden or nearly so: its Kane energy 2|p|²/m is under 0.01 eV. No transition at that point up to 3.0 eV higher has a mean Kane energy of 1 eV.", "Some polarisation reaches 1 per μm at 2.41 eV, and at 2.56 eV all of them do, a spread of 0.15 eV. By axis, it is first reached at 2.41 eV across c and 2.56 eV along c.", "Up to 9 eV, the mean ε₂, smoothed by 0.1 eV, has peaks of 1.3 at 2.9 eV, 0.55 at 4.4 eV and 6.2 at 7.5 eV.", "The mean index rises by 0.1022 from 656 to 486 nm, for an Abbe number of 8.3, which doesn't count, since the crystal absorbs at or near those wavelengths.", "Sunlight (AM1.5G) offers 9.0 mA/cm² above the band gap of 2.30 eV, of which a film 500 nm thick on a mirror, with no reflection at its front, absorbs 6.5. With only the radiative loss of a perfect absorber with that gap, a film's efficiency would be 11.8%."]}, "run_times": {"this_property": ["HSE06 single point with band energies (18 atoms, 32 k-points, bands at 1 k-point): 16 s on 32 vCPUs (Intel Xeon).", "r²SCAN+rVV10 single point with independent-particle optics (18 atoms, 36 k-points, 18-point k-mesh for the optics, 176 bands, k·p interpolation between the k-points): 2.0 min on 4 vCPUs (Intel Xeon).", "r²SCAN+rVV10 single point with independent-particle optics (18 atoms, 36 k-points, 1 k-point for the optics, 34 empty bands): 67 s on 4 vCPUs (Intel Xeon).", "Together these used 21 vCPU-minutes."]}}